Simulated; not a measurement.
{"formula": "LaB4", "space_group": "P4/mbm", "property": "relaxed structure and ground state", "method": {"name": "PBE", "program": "VASP 6.6.1", "in_general": "The crystal is relaxed with density functional theory in VASP, a plane-wave PAW code, using PBE, a GGA functional, with spin. DFT starts from a learned potential's guess (PET-MAD or PET-OMat) where that lies near the starting structure, and from the starting structure too where the guess goes far. A few collinear magnetic orders are tried wherever a moment survives, and the relaxation keeps the starting symmetry unless such an order lowers it. All this is at 0 K, for perfectly ordered crystals, without zero-point energy, spin–orbit coupling, a Hubbard U or long-range dispersion forces. VASP gives the energies, forces and stresses, and our own optimiser moves the atoms and the cell, with the stress corrected for the finite cutoff."}, "values": {"volume_Å3_per_atom": 11.17, "density_g_per_cm3": 5.41, "formation_energy_eV_per_atom": -0.567, "band_gap_eV": 0.0, "magnetic_order": "none"}, "structure": {"cell": {"a": 7.31, "c": 4.182}, "sites": [["La", "4g", 0.184, 0.684, 0], ["B", "4e", 0, 0, 0.2058], ["B", "4h", 0.4114, 0.9114, 0.5], ["B", "8j", 0.0388, 0.1735, 0.5]], "relaxed_in": "PBE", "starting_structure": "a measured one from the Crystallography Open Database", "before_relaxation": {"space_group": "P4/mbm", "cell": {"a": 7.324, "c": 4.181}, "sites": [["La", "4g", 0.1834, 0.6834, 0], ["B", "4e", 0, 0, 0.2088], ["B", "4h", 0.4116, 0.9116, 0.5], ["B", "8j", 0.0394, 0.1743, 0.5]]}}, "measured": ["Measured at an unlisted temperature: a = 7.324 Å and c = 4.181 Å (Kato et al., Acta Crystallographica B, 1974; COD 2105437). The relaxed volume is 0.4% smaller. In the measured cell, the relaxed fractional coordinates put every atom within 0.02 Å of its measured place."], "notes_on_the_results": {"notes": ["Relaxed LaB₄: space group P4/mbm, 20 atoms in the primitive cell, 11.17 Å³ per atom, 5.41 g/cm³", "Neighbours: La has 18 B at 2.81 to 3.15 Å and 5 La (4 at 3.78 and 1 at 3.81 Å). B1 has 5 B (1 at 1.72 and 4 at 1.79 Å) and 4 La at 2.81 Å. B2 has 3 B (2 at 1.78 and 1 at 1.83 Å) and 6 La (4 at 2.97 and 2 at 3.15 Å). B3 has 5 B (1 at 1.78, 2 at 1.79 and 2 at 1.84 Å) and 4 La (2 at 2.85 and 2 at 2.91 Å).", "Formation energy: −0.567 eV per atom, from double hcp La (space group P6_3/mmc) and α-rhombohedral B (space group R-3m).", "Magnetism: no moments survive from a start with parallel spins.", "Band gap (PBE): none, as the valence and conduction bands overlap, by at least 0.61 eV. The density of states at the Fermi level, averaged over about 0.1 eV, is 0.12 per eV per atom."]}, "run_times": {"this_calculation": ["VASP, PBE single point, 2 runs (20 atoms): 44 s (24 k-points, spin-polarised, light settings) and 73 s (192 k-points) on 32 vCPUs (AMD EPYC).", "The learned potential PET-OMat, finite-difference Hessian to precondition DFT's relaxation (20 atoms): 12 s on 4 vCPUs (AMD EPYC).", "VASP, PBE relaxation (20 atoms, 80 k-points, 3 steps): 1.7 min on 32 vCPUs (AMD EPYC).", "VASP, PBE single point with band energies (20 atoms, 192 k-points, bands at 302 k-points): 5.7 min on 32 vCPUs (AMD EPYC).", "Together these used 5.0 vCPU-hours."]}}